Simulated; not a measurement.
{"formula": "Mn5Ga2Al", "space_group": "I4/mmm", "property": "electric field gradients and quadrupole couplings", "method": {"name": "r²SCAN", "program": "dft", "known_error": "In our tests on 74 crystals, none a known magnet or with a U, 83 quadrupole couplings lay typically 10% from the measured ones, but small ones can be far off, and in four salts with nearly degenerate d orbitals Fe's Mössbauer splittings were mostly 1.6 to 3 times too large."}, "notes": ["The gradients are for atoms at rest. Vzz is the tensor's principal value of largest size. A coupling is the size of eQVzz/h, for the isotope's tabulated quadrupole moment Q (Stone, IAEA, INDC(NDS)-0833, 2021). A site's number counts its element's sites in the structure's order.", "The gradients are those of the magnetic state, whose order, uneven filling of the orbitals or slight distortion can give a site a gradient or an asymmetry that the structure's symmetry forbids. Where it makes a site's atoms differ, the largest is given. An NQR line leaves out the hyperfine field of that order, which would split it.", "The remaining notes are on the crystal's structure and ground state.", "r²SCAN can give a metal moments that are too large, or that the real one lacks, and can choose the wrong order.", "r²SCAN's large moments on Mn made several metals' volumes over 5% too large in our tests."], "caution": "Some of these results are doubtful; see the notes after them.", "structure": {"cell": {"a": 3.949, "c": 14.4}, "sites": [["Mn", "2a", 0, 0, 0], ["Mn", "8g", 0, 0.5, 0.1267], ["Ga", "4e", 0, 0, 0.2493], ["Al", "2b", 0, 0, 0.5]], "relaxed_in": "r²SCAN", "starting_structure": "a calculated one from the Alexandria database"}, "values": {"sites": {"Mn1": {"Vzz_1e21_V_per_m2": 0.3, "asymmetry": 0.0, "isotope": "55Mn", "quadrupole_coupling_size_MHz": 2.4, "highest_NQR_line_MHz": 0.719}, "Mn2": {"Vzz_1e21_V_per_m2": 3.75, "asymmetry": 0.31, "isotope": "55Mn", "quadrupole_coupling_size_MHz": 29.9, "highest_NQR_line_MHz": 8.82}, "Ga": {"Vzz_1e21_V_per_m2": -2.94, "asymmetry": 0.0, "isotope": "69Ga", "quadrupole_coupling_size_MHz": 12.1, "highest_NQR_line_MHz": 6.07}, "Al": {"Vzz_1e21_V_per_m2": -0.77, "asymmetry": 0.0, "Vzz_axis": "along c", "isotope": "27Al", "quadrupole_coupling_size_MHz": 2.73, "highest_NQR_line_MHz": 0.818}}}, "ground_state": {"method": "r²SCAN", "program": "dft", "energy_above_hull_meV_per_atom": 29, "magnetic_order": "antiferromagnetic"}, "notes_on_the_results": {"notes": ["By Löwdin's projections, Al's p orbital along the axis of Vzz holds 0.95 electrons, and the two across it 0.98 each on average. These counts move charge from anions to cations, so they compare only between sites with like neighbours, and to about 0.03 electron. In our tests an imbalance of under 0.2 electron followed the gradient poorly.", "At Mn1, Mn2 and Ga, a coarser mesh of k-points may change the gradient by up to a quarter, or by 0.04 × 10²¹ V/m² where it is small."]}, "run_times": {"this_property": ["r²SCAN single point with electric field gradients, 2 runs (16 atoms, spin-polarised): 24 s (392 k-points) and 31 s (768 k-points) on 16 vCPUs (AMD EPYC).", "r²SCAN single point (16 atoms, 392 k-points, spin-polarised): 33 s on 16 vCPUs (AMD EPYC).", "Together these used 23 vCPU-minutes."]}}